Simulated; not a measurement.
{"formula": "CaMgMnCl6", "space_group": "P4_2nm", "property": "relaxed structure and formation energy", "method": {"name": "r²SCAN+U (U = 1.7 eV on Mn)", "program": "dft", "known_error": "On oxides and halides with a U in our tests, it missed measured formation enthalpies by 0.03 eV per atom and volumes by 1% on average. Its competing phases and elements may have used any of our builds. Put on one zero, their energies agreed within 0.13 meV per atom in nine of ten, but about one magnetic run in fifty ended in another state."}, "notes": ["A learned potential took the relaxation's first steps, and DFT finished it. No distortion of lower symmetry was looked for, except any that an order of spins or orbitals brings, so the crystal may be unstable against one.", "The hull is built from a list of measured and predicted phases of these elements, in the same method. Most of those were relaxed by a learned potential and then loosely by DFT, which in a few left the potential's cell as it was.", "The energies of the metals with a U, and of O₂, F₂ and Cl₂, each have a shift that is fitted to measured formation enthalpies.", "A label such as Cl1 counts that element's sites, in the structure's order.", "The formation energy is relative to fcc Ca, hcp Mg, Mn's fitted energy and Cl₂'s fitted energy.", "Our list of phases has no other structure of this formula, so none was compared.", "Its gap is called direct or indirect in the zone of the magnetic cell, which is twice as large as the crystal's primitive cell and folds its bands.", "In our tests on five chlorides and bromides, the gap in r²SCAN with a U was up to 1.5 eV too narrow.", "r²SCAN+U can choose the wrong magnetic order, or give one to a crystal that really has none."], "values": {"formation_energy_eV_per_atom": -2.143, "energy_above_hull_meV_per_atom": 27, "band_gap_eV": 4.81, "gap_is_direct": false, "least_direct_gap_eV": 4.83, "density_g_per_cm3": 2.52, "volume_Å3_per_atom": 24.31, "magnetic_order": "antiferromagnetic", "kind_of_order_is_decided_in_this_method": true, "net_moment_μB_per_formula_unit": 0.0, "dimensions_of_bonding": 3, "is_polar": true, "nearest_neighbours_Å": {"Mg–Cl": 2.51, "Mn–Cl": 2.55, "Ca–Cl": 2.71}, "neighbours": {"Ca": "6 Cl (2 at 2.71 and 4 at 2.72 Å) [CaCl₆ octahedron, angles 80 to 99°]", "Mg": "6 Cl (4 at 2.51 and 2 at 2.56 Å) [MgCl₆ octahedron, angles 80 to 96°]", "Mn": "6 Cl (4 at 2.55 and 2 at 2.59 Å) [MnCl₆ octahedron, angles 79 to 96°]", "Cl1": "1 Mg at 2.51 Å, 1 Mn at 2.55 Å and 1 Ca at 2.72 Å", "Cl2": "1 Mg at 2.51 Å, 1 Mn at 2.59 Å and 1 Ca at 2.71 Å", "Cl3": "1 Mn at 2.55 Å, 1 Mg at 2.56 Å and 1 Ca at 2.72 Å"}, "shortest_distances_of_other_pairs_Å": {"Ca–Mn": 3.87, "Ca–Mg": 3.87, "Mg–Mn": 3.89}, "lowest_mixture_of_other_formulas": [{"formula": "CaCl2", "space_group": "Pbcn", "share_of_atoms": 0.333, "formation_energy_eV_per_atom": -2.724, "structure_is_from": "the Materials Project"}, {"formula": "MgCl2", "space_group": "R-3m", "share_of_atoms": 0.333, "formation_energy_eV_per_atom": -2.148, "structure_is_from": "the Materials Project"}, {"formula": "MnCl2", "space_group": "R-3m", "share_of_atoms": 0.333, "formation_energy_eV_per_atom": -1.637, "structure_is_from": "the Materials Project"}], "energy_above_that_mixture_meV_per_atom": 27}, "structure": {"cell": {"a": 6.135, "c": 11.627}, "sites": [["Ca", "2a", 0, 0, 0], ["Mg", "2a", 0, 0, 0.333], ["Mn", "2a", 0, 0, 0.6676], ["Cl", "4c", 0.186, 0.186, 0.4981], ["Cl", "4c", 0.202, 0.202, 0.1783], ["Cl", "4c", 0.2058, 0.2058, 0.8239]], "relaxed_in": "r²SCAN+U (U = 1.7 eV on Mn)", "before_relaxation": {"source": "a calculated one from the Alexandria database", "space_group": "P4_2nm", "cell": {"a": 6.191, "c": 11.641}, "sites": [["Ca", "2a", 0, 0, 0], ["Mg", "2a", 0, 0, 0.3327], ["Mn", "2a", 0, 0, 0.6678], ["Cl", "4c", 0.1844, 0.1844, 0.4993], ["Cl", "4c", 0.2018, 0.2018, 0.1784], ["Cl", "4c", 0.2036, 0.2036, 0.8223]]}}, "notes_on_the_results": {"notes": ["The lowest orders that were compared lie within 1 meV per magnetic atom of each other, so in this method the crystal would order only below about 10 K, if at all, unless other pairs of spins couple more strongly.", "Through its 6 Cl, Ca shares edges with 1 Mg and 1 Mn, and corners with 4 Mg and 4 Mn. Through its 6 Cl, Mg shares edges with 1 Ca and 1 Mn, and corners with 4 Ca and 4 Mn. Through its 6 Cl, Mn shares edges with 1 Ca and 1 Mg, and corners with 4 Ca and 4 Mg.", "Occupations of the d shells' natural orbitals, out of 1 for each spin, with U = 1.7 eV on Mn: Mn, majority 1.00 × 4, 0.99 and minority 0.09, 0.08, 0.02 × 3."]}, "run_times": {"relaxation_and_ground_state": ["The learned potential PET-OMat, first guess at the structure, which DFT may not use (18 atoms): 9 s on 4 vCPUs (AMD EPYC).", "r²SCAN+U single point, 8 runs (spin-polarised): from 28 s (18 atoms, 16 k-points, light settings) to 62 s (36 atoms, 8 k-points, light settings) on 4 vCPUs (Intel Xeon), summing to 5.4 min.", "r²SCAN+U single point, 6 runs (spin-polarised): from 12 s (18 atoms, 128 k-points) to 2.0 min (36 atoms, 64 k-points) on 16 vCPUs, summing to 3.5 min.", "r²SCAN+U relaxation (18 atoms, 32 k-points, spin-polarised, 5 steps): 19 s on 16 vCPUs (Intel Xeon).", "r²SCAN+U single point with band energies, 3 runs (36 atoms, 64 k-points, spin-polarised): from 2.7 min (bands at 34 k-points) to 5.4 min (bands at 62 k-points) on 16 vCPUs (Intel Xeon), summing to 12 min.", "Together these used 4.5 vCPU-hours."]}}